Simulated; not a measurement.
{"formula": "InVO4", "space_group": "I4_1/amd", "property": "infrared spectrum", "method": {"name": "r²SCAN, from the harmonic vibrations at Γ and the Born charges", "program": "dft", "known_error": "In our tests of r²SCAN on 200 measured infrared and Raman lines of 41 crystals, half of the frequencies were within 1.6% and nine in ten within 7%, soft ones worst, but no intensity was compared with a measurement."}, "notes": ["By symmetry, the optical modes are 2A1g + 4B1g + B2g + 5Eg, seen in Raman spectra alone; 3A2u + 4Eu, seen in infrared spectra alone; and A1u + A2g + B1u + 2B2u, seen in neither.", "Only a few kinds of bond are examined in naming a mode's motion, so it may also stretch others.", "The lines are at their harmonic, transverse frequencies. Stability away from Γ wasn't calculated. Intensities are areas, averaged over directions and for a mole of the formula as it's written. A relative one has the largest as 100, and is null where symmetry forbids the line. Brackets give the direction of the field that is absorbed. Only the main shares of the kinetic energy are given.", "The remaining notes are on the crystal's structure and ground state.", "In our tests on thirteen oxides of pentavalent V, the gap in r²SCAN was from 13% narrower than the measured one to 30% wider, and more often wider."], "values": {"infrared_active_lines": 7, "strongest_line_cm-1": 793, "its_intensity_km_per_mol": 3192, "total_intensity_km_per_mol": 6116, "highest_polar_longitudinal_frequency_cm-1": 953, "lines": [{"frequency_cm-1": 47, "symmetry": "Eg", "relative_intensity": null, "raman_active": true, "kinetic_energy": "In 48%, O 46%"}, {"frequency_cm-1": 97, "symmetry": "B1g", "relative_intensity": null, "raman_active": true, "kinetic_energy": "In 99%"}, {"frequency_cm-1": 105, "symmetry": "B1u", "relative_intensity": null, "raman_active": false, "kinetic_energy": "O 100%", "motion": "turns VO₄ groups"}, {"frequency_cm-1": 113, "symmetry": "A2u (∥ c)", "relative_intensity": 21, "raman_active": false, "kinetic_energy": "O 47%, In 46%", "motion": "stretches In–O"}, {"frequency_cm-1": 141, "symmetry": "Eg", "relative_intensity": null, "raman_active": true, "kinetic_energy": "O 65%, V 21%"}, {"frequency_cm-1": 175, "symmetry": "Eu (⊥ c)", "relative_intensity": 0, "raman_active": false, "kinetic_energy": "O 92%", "motion": "turns VO₄ groups"}, {"frequency_cm-1": 198, "symmetry": "A2g", "relative_intensity": null, "raman_active": false, "kinetic_energy": "O 100%", "motion": "turns VO₄ groups"}, {"frequency_cm-1": 219, "symmetry": "Eu (⊥ c)", "relative_intensity": 14, "raman_active": false, "kinetic_energy": "O 49%, In 43%"}, {"frequency_cm-1": 252, "symmetry": "B1g", "relative_intensity": null, "raman_active": true, "kinetic_energy": "V 52%, O 47%", "motion": "shifts VO₄ groups"}, {"frequency_cm-1": 258, "symmetry": "B2g", "relative_intensity": null, "raman_active": true, "kinetic_energy": "O 100%", "motion": "bends VO₄ groups"}, {"frequency_cm-1": 289, "symmetry": "Eg", "relative_intensity": null, "raman_active": true, "kinetic_energy": "In 38%, O 34%, V 28%", "motion": "stretches In–O"}, {"frequency_cm-1": 324, "symmetry": "Eu (⊥ c)", "relative_intensity": 0, "raman_active": false, "kinetic_energy": "O 61%, V 33%"}, {"frequency_cm-1": 337, "symmetry": "A1g", "relative_intensity": null, "raman_active": true, "kinetic_energy": "O 100%", "motion": "bends VO₄ groups"}, {"frequency_cm-1": 357, "symmetry": "A1u", "relative_intensity": null, "raman_active": false, "kinetic_energy": "O 100%", "motion": "bends VO₄ groups"}, {"frequency_cm-1": 387, "symmetry": "Eg", "relative_intensity": null, "raman_active": true, "kinetic_energy": "O 82%, V 18%", "motion": "bends VO₄ groups"}, {"frequency_cm-1": 403, "symmetry": "A2u (∥ c)", "relative_intensity": 0, "raman_active": false, "kinetic_energy": "O 64%, V 33%", "motion": "bends VO₄ groups"}, {"frequency_cm-1": 417, "symmetry": "B2u", "relative_intensity": null, "raman_active": false, "kinetic_energy": "O 100%", "motion": "bends VO₄ groups"}, {"frequency_cm-1": 471, "symmetry": "B1g", "relative_intensity": null, "raman_active": true, "kinetic_energy": "O 86%", "motion": "bends VO₄ groups"}, {"frequency_cm-1": 772, "symmetry": "B1g", "relative_intensity": null, "raman_active": true, "kinetic_energy": "O 66%, V 33%", "motion": "stretches V–O antisymmetrically"}, {"frequency_cm-1": 790, "symmetry": "A2u (∥ c)", "relative_intensity": 56, "raman_active": false, "kinetic_energy": "O 61%, V 38%", "motion": "stretches V–O antisymmetrically"}, {"frequency_cm-1": 793, "symmetry": "Eu (⊥ c)", "relative_intensity": 100, "raman_active": false, "kinetic_energy": "O 71%, V 29%", "motion": "stretches V–O antisymmetrically"}, {"frequency_cm-1": 865, "symmetry": "Eg", "relative_intensity": null, "raman_active": true, "kinetic_energy": "O 74%, V 26%", "motion": "stretches V–O antisymmetrically"}, {"frequency_cm-1": 905, "symmetry": "B2u", "relative_intensity": null, "raman_active": false, "kinetic_energy": "O 100%", "motion": "stretches V–O symmetrically"}, {"frequency_cm-1": 927, "symmetry": "A1g", "relative_intensity": null, "raman_active": true, "kinetic_energy": "O 100%", "motion": "stretches V–O symmetrically"}]}, "structure": {"origin_choice": 2, "cell": {"a": 6.807, "c": 6.33}, "sites": [["In", "4a", 0, 0.75, 0.125], ["V", "4b", 0, 0.25, 0.375], ["O", "16h", 0, 0.0551, 0.2051]], "relaxed_in": "r²SCAN", "starting_structure": "a calculated one from the Open Quantum Materials Database"}, "ground_state": {"method": "r²SCAN", "program": "dft", "energy_above_hull_meV_per_atom": 61, "magnetic_order": "none"}, "notes_on_the_results": {"notes": ["The Born charges, as means over directions and each element's atoms, are 4.30 for In, 4.02 for V and −2.08 for O. A line's dipole needn't follow from the mean Born charges, since their principal values run from −4.12 to −0.88 for O.", "The remaining notes are on the crystal's structure and ground state.", "The crystal lies 61 meV per atom above another structure of this formula, a measured one (COD 2106117) in space group Cmcm."]}, "run_times": {"this_property": ["r²SCAN DFPT Γ-point phonons, permittivity and Born charges with their ground state (12 atoms, 4×4×4 k-mesh, further k-points of its own for the field's response): 20 s on 16 vCPUs (Intel Xeon)."]}}